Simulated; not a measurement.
{"material": "amorphous Si₄₈Al₃₂Y₂₀ oxide", "family": "silicate glasses and oxynitrides", "design": {"base": "Si", "second": "Al", "second_percent": 32, "third": "Y", "third_percent": 20, "fourth": null, "fourth_percent": 0, "nitrogen": 0}, "nominal_atomic_percent": {"Al": 11.68, "O": 63.5, "Si": 17.52, "Y": 7.3}, "method": "One cell of this glass, which learned potentials quenched from the melt and DFT then relaxed. One cell's values scatter about the glass's. Springs kept the hot anions from pairing. So fast a quench leaves more disorder than a real glass has, and the composition may really crystallise or unmix. VASP then calculated the cells in r²SCAN+rVV10 at one k-point, without spin. A cell counts as relaxed if no force is over 0.15 eV/Å. A learned potential proposes how the ions follow a strain or a field, and directions in which it slides are pinned. That can leave one cell's modulus a fifth too high. The moduli are Voigt's averages, an upper bound. Neighbours are counted within 1.32 times the cation's usual distance to its three nearest anions, and their means are over the cations. The mean bond length averages each kind of bond's median. The formation energy is from the elements' crystals and molecules, whose runs had their own cutoff and k-meshes, with no correction. The electrons' responses are plain r²SCAN's. The spectrum is of independent electrons on a finer mesh, with the empty bands raised by HSE06's shift. Tauc's line is fitted where α is 30,000 to 200,000 per cm, and no gap is given where it ends well below the cells' lowest transitions. The index is at 633 nm, from ε∞ in a finite field, with that spectrum's dispersion.", "check_against_measurements": {"summary": "Against measurements on dense films and bulk glasses of oxides and oxynitrides, this method's mean error, and its root-mean-square error in a change, were: density 1% low and 5% (45 cases); Young's modulus 18% low and 21% (29 cases); index 1% high and 3% (34 cases); dielectric constant κ 3% low and 37% (76 cases); Tauc gap 13% low and 23% (31 cases, and 1 with no value). Over amorphous materials of all sorts, they were 1% high and 2% for 50 bond lengths, and 1% high and 13% for 53 coordination numbers. No formation energy or thermal conductivity was compared.", "properties": {"density": {"bar": "met", "least_change_taken_as_resolved": "12%"}, "Young's modulus": {"bar": "missed, with an error in a change of 21% (23% among films), against a bar of 11% and 64% for predicting no change", "least_change_taken_as_resolved": "26%"}, "refractive index": {"bar": "missed, with an error in a change of 4.1% among films, against a bar of 3.5% and 19% for predicting no change", "least_change_taken_as_resolved": "7%"}, "dielectric constant κ": {"bar": "missed, with an error in a change of 37% (45% among films), against a bar of 15% and 90% for predicting no change", "least_change_taken_as_resolved": "45%"}, "Tauc gap": {"bar": "missed, with an error in a change of 23%, against a bar of 9% and 39% for predicting no change", "least_change_taken_as_resolved": "26%"}, "mean bond length": {"bar": "missed, with an error in a change of 2.7% among films, against a bar of 2% and 22% for predicting no change", "least_change_taken_as_resolved": "4%"}, "mean coordination number": {"bar": "missed, with an error in a change of 13% (15% among films), against a bar of 10% and 69% for predicting no change", "least_change_taken_as_resolved": "17%"}}}, "atoms_in_the_cell": {"Al": 11, "O": 61, "Si": 17, "Y": 7}, "density_g_per_cm3": 3.178, "youngs_modulus_gpa": 95.45, "mean_coordination": 4.629, "mean_bond_length_angstrom": 1.882, "formation_energy_ev_per_atom": -3.218, "static_dielectric_constant": 7.404, "refractive_index": 1.642, "tauc_gap_ev": 6.313, "bulk_modulus_gpa": 64.438, "shear_modulus_gpa": 38.085, "electronic_dielectric_constant": 2.657, "hse06_gap_between_levels_at_gamma_ev": 5.851, "failures": [], "structure_from_the_learned_potential": {"cubic_cell_side_angstrom": 10.831, "positions_angstrom": {"Al": [[9.467, 3.951, 8.493], [0.858, 10.552, 5.764], [1.605, 8.036, 7.946], [2.771, 2.151, 6.152], [9.245, 10.779, 9.747], [7.434, 7.824, 5.18], [2.697, 8.253, 5.165], [4.072, 6.887, 9.808], [9.525, 1.346, 4.298], [0.525, 10.406, 2.587], [4.712, 6.273, 1.493]], "O": [[3.692, 8.5, 10.531], [0.003, 7.402, 7.965], [8.005, 2.24, 1.712], [7.078, 1.42, 6.664], [3.135, 6.106, 0.582], [8.691, 5.214, 1.765], [5.802, 7.652, 4.446], [7.737, 1.002, 4.079], [5.325, 7.194, 8.325], [8.657, 7.781, 6.541], [6.484, 8.992, 6.631], [10.265, 0.056, 8.273], [3.618, 0.326, 10.268], [5.854, 9.973, 3.16], [3.279, 2.9, 9.458], [6.046, 3.57, 0.68], [8.14, 10.221, 1.97], [1.846, 2.664, 3.283], [7.776, 0.347, 8.839], [1.534, 1.007, 6.922], [9.296, 4.68, 10.155], [1.519, 7.599, 3.635], [10.635, 6.407, 5.501], [1.999, 10.182, 1.685], [3.8, 1.407, 4.958], [10.435, 3.32, 1.321], [10.171, 0.989, 2.597], [5.362, 1.694, 2.58], [0.462, 5.711, 0.971], [4.122, 2.918, 6.983], [1.489, 8.974, 6.267], [9.105, 9.258, 10.533], [5.31, 4.777, 5.161], [1.741, 3.485, 5.765], [6.574, 3.651, 3.355], [6.316, 5.997, 2.529], [9.986, 0.208, 5.566], [4.005, 8.046, 6.408], [10.479, 9.003, 1.96], [2.428, 6.413, 5.514], [10.248, 2.886, 4.545], [2.644, 2.21, 0.991], [3.627, 9.351, 4.153], [9.699, 1.189, 10.82], [2.763, 6.73, 8.513], [5.139, 4.573, 8.618], [4.602, 9.767, 8.353], [1.295, 10.814, 4.112], [5.655, 1.94, 8.898], [8.031, 9.375, 4.531], [1.98, 9.451, 8.906], [4.304, 7.826, 2.27], [8.224, 6.605, 4.119], [7.884, 3.126, 8.615], [0.979, 4.952, 3.696], [10.621, 2.741, 8.081], [5.542, 6.366, 10.78], [4.176, 4.939, 2.695], [9.241, 5.325, 7.477], [1.31, 1.304, 9.618], [8.146, 7.675, 1.612]], "Si": [[0.929, 3.412, 4.382], [1.093, 6.328, 4.576], [8.994, 9.011, 1.277], [6.458, 2.707, 1.954], [5.162, 8.558, 7.431], [2.705, 1.649, 10.336], [0.49, 1.318, 8.239], [9.544, 1.932, 1.365], [5.547, 4.928, 3.587], [7.944, 6.403, 2.583], [7.414, 10.35, 3.404], [7.126, 1.727, 8.263], [9.966, 4.837, 0.811], [9.846, 6.707, 6.908], [3.443, 9.738, 9.512], [4.569, 3.071, 8.532], [4.946, 8.653, 3.529]], "Y": [[3.215, 0.849, 2.884], [2.041, 7.996, 1.405], [5.791, 2.216, 5.007], [4.074, 5.803, 6.889], [2.123, 4.273, 1.667], [8.371, 10.15, 6.776], [6.85, 4.836, 10.046]]}}, "structure_relaxed_by_dft": {"cubic_cell_side_angstrom": 10.743, "positions_angstrom": {"Al": [[9.362, 3.924, 8.416], [0.833, 10.464, 5.717], [1.604, 7.959, 7.899], [2.661, 2.274, 6.119], [9.144, 10.663, 9.636], [7.369, 7.762, 5.155], [2.639, 8.2, 5.118], [4.101, 6.764, 9.703], [9.432, 1.34, 4.207], [0.547, 10.248, 2.541], [4.714, 6.193, 1.479]], "O": [[3.69, 8.375, 10.437], [0.015, 7.287, 7.968], [7.997, 2.221, 1.622], [7.071, 1.44, 6.585], [3.19, 5.959, 0.523], [8.706, 5.147, 1.797], [5.732, 7.539, 4.435], [7.665, 0.976, 3.978], [5.326, 7.123, 8.217], [8.606, 7.769, 6.509], [6.42, 8.941, 6.513], [10.183, 0.029, 8.18], [3.648, 0.307, 10.232], [5.788, 9.853, 3.083], [3.348, 2.978, 9.794], [6.056, 3.596, 0.616], [8.051, 10.133, 1.857], [1.844, 2.655, 3.345], [7.665, 0.375, 8.786], [1.497, 1.021, 6.823], [9.275, 4.671, 10.068], [1.449, 7.603, 3.604], [10.552, 6.33, 5.49], [2.031, 9.994, 1.672], [3.808, 1.523, 5.033], [10.444, 3.282, 1.261], [10.127, 0.942, 2.549], [5.342, 1.682, 2.498], [0.537, 5.704, 0.943], [3.699, 3.195, 7.18], [1.421, 8.886, 6.237], [8.973, 9.11, 10.351], [5.303, 4.63, 5.151], [1.543, 3.547, 5.75], [6.594, 3.613, 3.29], [6.29, 5.928, 2.521], [9.892, 0.234, 5.489], [3.912, 8.005, 6.381], [10.382, 8.898, 1.863], [2.429, 6.345, 5.394], [10.045, 2.929, 4.397], [2.462, 1.994, 1.132], [3.608, 9.307, 4.15], [9.712, 1.122, 10.694], [2.747, 6.648, 8.446], [5.07, 4.641, 8.681], [4.605, 9.703, 8.296], [1.297, 10.681, 4.071], [5.49, 1.955, 8.677], [7.984, 9.268, 4.422], [1.98, 9.379, 8.853], [4.216, 7.698, 2.286], [8.167, 6.513, 4.136], [7.771, 3.127, 8.592], [0.919, 4.95, 3.583], [10.488, 2.709, 7.999], [5.595, 6.42, 10.726], [4.165, 4.854, 2.687], [9.06, 5.302, 7.426], [1.389, 1.339, 9.465], [8.071, 7.574, 1.595]], "Si": [[0.829, 3.439, 4.32], [1.056, 6.293, 4.505], [8.899, 8.9, 1.194], [6.45, 2.693, 1.871], [5.117, 8.494, 7.346], [2.693, 1.587, 10.36], [0.483, 1.305, 8.148], [9.541, 1.896, 1.311], [5.535, 4.855, 3.577], [7.915, 6.318, 2.593], [7.347, 10.237, 3.304], [7.014, 1.746, 8.187], [9.959, 4.811, 0.803], [9.756, 6.659, 6.884], [3.453, 9.64, 9.457], [4.428, 3.167, 8.622], [4.884, 8.546, 3.507]], "Y": [[3.202, 0.78, 2.948], [2.0, 7.831, 1.322], [5.834, 2.182, 4.907], [4.004, 5.701, 6.818], [2.174, 4.152, 1.621], [8.289, 10.102, 6.698], [6.883, 4.947, 9.94]]}}, "run_times": ["melt and quench on the learned potential PET-MAD-S 1.6 (with VASP's single points, to correct its pressure), 6 runs (96 to 104 atoms): 6,564 to 12,192 s each on 4 vCPUs (AMD EPYC).", "r²SCAN+rVV10 relaxation in VASP, 6 runs (96 to 104 atoms): 271 to 1,987 s each on 16 vCPUs (AMD EPYC, Intel Xeon).", "r²SCAN response to a field in VASP, 4 runs (96 to 101 atoms): 727 to 1,194 s each on 16 vCPUs (AMD EPYC, Intel Xeon).", "r²SCAN+rVV10 force constants in VASP, 4 runs (96 to 101 atoms): 433 to 777 s each on 16 vCPUs (AMD EPYC, Intel Xeon).", "r²SCAN+rVV10 elastic constants in VASP, 6 runs (96 to 104 atoms): 710 to 989 s each on 16 vCPUs (AMD EPYC, Intel Xeon).", "HSE06 levels in VASP, 4 runs (96 to 101 atoms): 114 to 205 s each on 16 vCPUs (AMD EPYC, Intel Xeon).", "r²SCAN optical spectrum in VASP, 4 runs (96 to 101 atoms): 350 to 706 s each on 16 vCPUs (AMD EPYC, Intel Xeon)."]}